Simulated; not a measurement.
{"film": "amorphous Ga–Zn oxide (Ga:Zn = 1:2)", "defect": "one added H", "method": "Plane-wave PAW DFT in VASP 6.6.1, with the potentials In_d, Ga_d_GW, Zn, O and H, at 450 eV, in a periodic amorphous cell of about 72 metal atoms, made self-consistent at the one k-point (¼, ¼, ¼). Each run begins with a rough one in PBEsol, which in a charged cell gives a BRMIX warning, as it starts from neutral atoms. Every run is a single point at a structure that r²SCAN relaxed in our DFT code, in a cell that a learned potential had quenched. A defect's structure is a minimum from a search about one site. It needn't be the lowest there, nor its charge the stable one. The cell has one defect for about 100 O, and a uniform background cancels any charge. Its O are matched to the perfect film's by the least movement, which also names any vacant site, and a distance from the defect is from the nearest of that site and its H. The O K edge is the absorption of X-rays by one O's 1s electron, in the dipole approximation, as the mean of three polarisations. The cell is made self-consistent, without spin, with a whole 1s electron or half of one taken from that O and from the cell, in the meta-GGA r²SCAN or LAK. With that density held, the empty levels are found at four special k-points. A line's energy is its level, plus the cost in total energy of the whole hole in the same functional, plus one constant for each method, which puts crystalline ZnO's highest peak at 537.6 eV, the median of seven published spectra, which span 1.1 eV. Lines are Gaussians, 1 eV wide at half height, and there are no vibrations or excitations of a second electron. Everything is for 528 to 548 eV. The edge is where the cross-section first reaches 0.25 Mb, the mean energy is weighted by it, and a peak is a maximum that stands out by 3% of the highest. An initial-state shift is the depth of r²SCAN's 1s level with no hole, less the mean in the perfect cell. For that, the levels of the half of the atoms that lie furthest from the defect are aligned with the perfect cell's. The O is the hydroxyl's, or at a vacancy the one within 4 Å whose level the vacancy changes most, up or down. It's compared with the O at the same site of the perfect film. A film's spectrum would be the mean over all its O. The initial-state shifts aren't corrected for the charged defect's periodic images or background. In, Ga and Zn count as bonded to O within 2.65, 2.35 and 2.5 Å, and to H within 2.45, 2.2 and 2.25, and H to O within 1.3.", "film's_making": "The film is modelled by 7 cubic, periodic and stoichiometric cells of 156 atoms, with no surface and no hydrogen of their own. A learned potential cooled each from a melt, at 30 K/ps from 1,900 to 700 K, at no pressure. Most compositions were cooled more slowly, but those like this one then tend to crystallise. 1 more of this film's cells was dropped for beginning to crystallise. r²SCAN relaxed the cells to zero pressure, though a cube keeps a shear stress of about 1 GPa, and aged them: it put a vacancy (neutral, and +2) or a proton at each O, or a hydride beside each metal atom, relaxed, undid that and relaxed again, and kept any form that was over 0.04 eV lower with no O–O or metal–metal bond. A wider search can still find lower ones. A sputtered or ALD film isn't made so, and its structure may differ.", "known_errors": "At three sites in r²SCAN with a whole hole, a 3×3×3 mesh in place of the four k-points changed the cross-section by 1% on average, and moved the edge and peaks by at most 0.1 eV, though a faint peak can come or go. No larger cell was tried, and no second code has repeated a spectrum.", "lab_check": "Six measured peaks of crystalline β-Ga₂O₃, In₂O₃ and Mg(OH)₂ were compared with our nearest ones. On the scale that we had fixed beforehand, from the highest peaks of ZnO and MgO, r²SCAN's with a whole hole were 1.0 eV off on average, or 30% of the peaks' spacing, which misses our bar of 15%. That matched different peaks of MgO, so after seeing the spectra we set the scale here on ZnO alone. On it the miss is 0.5 eV (15%) with a whole hole in either functional, which is no fresh test. Half a hole does as well on the oxides, but gives no separate first peak in the hydroxide. The heights weren't checked, and we found no measured spectrum of a film like these or of a defect.", "series": "O K edges: added H atoms in amorphous Ga–Zn oxide (Ga:Zn = 1:2)", "cell": {"name": "cell 7, site 122", "atoms_with_no_defect": "Ga24 Zn48 O84", "side_Å": 12.62, "film's_density_g/cm³": 5.14}, "charge": "+1", "hydrogen_is": "a hydroxyl", "atoms_within_4_Å_of_the_defect_or_described_below,_by_their_numbers_in_this_cell,_xyz_in_Å": "H 156: 0.00 0.00 0.00; O 129: 0.25 0.87 0.35; Zn 66: -0.88 0.84 2.05; O 77: -2.12 -0.35 1.10; Zn 47: -0.45 2.25 -0.92; Zn 46: 2.24 0.97 0.85; O 73: 2.80 -0.72 0.11; O 79: -1.20 -2.41 -1.64; Zn 33: -1.54 -2.03 1.87; O 122: -2.36 1.67 -1.34; Zn 67: 2.02 -2.13 1.26; O 137: 0.33 -2.28 2.41; Ga 11: -3.28 0.60 0.01; O 132: 0.89 -1.16 -3.16; O 90: 0.46 2.10 -2.75; Zn 60: 1.64 0.55 -3.10; O 128: 2.34 2.69 -0.02; O 149: 0.00 0.44 3.68; Ga 13: -0.91 -1.64 -3.26; Zn 24: -2.95 -2.29 -0.87; O 103: -2.00 2.39 2.43; O 111: -0.73 3.90 0.08; Zn 28: 0.09 -3.78 -1.25", "O": "atom 129", "is": "a hydroxyl's O", "neighbours_(and_how_many_O_each_metal_has)": "Zn at 2.01 Å (4 O), Zn at 2.04 Å (4 O), Zn at 2.05 Å (4 O); H at 0.969 Å", "from_the_defect_Å": 0.97, "in_the_perfect_film": "Zn at 1.96 Å (4 O), Zn at 2.00 Å (4 O), Zn at 2.01 Å (4 O), Zn at 2.03 Å (5 O)", "moved_from_there_Å": 0.31, "initial-state_shift_in_r²SCAN_eV": 0.96, "of_which_the_change_from_the_perfect_film_eV": 1.32, "absorption_in_the_perfect_film": {"cross-section_in_Mb_at_every_0.5_eV_from_528_eV": {"r²SCAN, whole hole": "0.00 0.00 0.00 0.00 0.00 0.01 0.05 0.15 0.33 0.56 0.81 1.02 1.06 1.00 0.93 0.94 0.94 0.77 0.61 0.51 0.49 0.50 0.47 0.48 0.52 0.49 0.42 0.40 0.47 0.55 0.56 0.50 0.47 0.48 0.47 0.44 0.41 0.40 0.38 0.39 0.41", "r²SCAN, half a hole": "0.00 0.00 0.00 0.00 0.01 0.04 0.11 0.20 0.31 0.46 0.64 0.83 1.04 1.13 1.07 1.16 1.20 1.03 0.78 0.61 0.62 0.65 0.63 0.65 0.63 0.53 0.46 0.49 0.59 0.67 0.64 0.59 0.58 0.57 0.55 0.51 0.50 0.47 0.45 0.45 0.44", "LAK, whole hole": "0.00 0.00 0.00 0.00 0.00 0.02 0.07 0.19 0.38 0.63 0.87 1.04 1.00 0.91 0.89 0.93 0.88 0.70 0.55 0.48 0.48 0.48 0.44 0.46 0.49 0.46 0.40 0.40 0.47 0.54 0.52 0.47 0.45 0.46 0.45 0.43 0.41 0.39 0.38 0.39 0.40"}, "peaks_in_eV_(and_Mb)": {"r²SCAN, whole hole": "533.8 (1.07), 535.7 (0.96), 540.1 (0.52), 542.7 (0.57)", "r²SCAN, half a hole": "534.4 (1.13), 535.8 (1.21), 539.7 (0.66), 542.6 (0.67)", "LAK, whole hole": "533.6 (1.05), 535.6 (0.94), 540.0 (0.49), 542.6 (0.54)"}, "edge_eV": {"r²SCAN, whole hole": 531.79, "r²SCAN, half a hole": 531.75, "LAK, whole hole": 531.67}, "mean_energy_eV": {"r²SCAN, whole hole": 538.67, "r²SCAN, half a hole": 538.91, "LAK, whole hole": 538.6}}, "absorption_with_the_defect": {"cross-section_in_Mb_at_every_0.5_eV_from_528_eV": {"r²SCAN, whole hole": "0.00 0.00 0.00 0.00 0.00 0.00 0.00 0.00 0.00 0.02 0.10 0.22 0.39 0.61 0.92 1.29 1.45 1.39 1.24 1.09 1.02 0.92 0.79 0.62 0.54 0.59 0.56 0.51 0.53 0.52 0.49 0.49 0.50 0.48 0.43 0.41 0.43 0.47 0.48 0.47 0.44", "r²SCAN, half a hole": "0.00 0.00 0.00 0.00 0.00 0.00 0.00 0.00 0.00 0.02 0.06 0.12 0.21 0.32 0.46 0.61 0.83 1.20 1.42 1.38 1.31 1.29 1.11 0.81 0.75 0.83 0.81 0.73 0.67 0.61 0.60 0.64 0.68 0.60 0.52 0.49 0.51 0.56 0.59 0.58 0.55", "LAK, whole hole": "0.00 0.00 0.00 0.00 0.00 0.00 0.00 0.00 0.01 0.05 0.17 0.31 0.47 0.71 1.02 1.31 1.34 1.22 1.11 1.03 0.97 0.87 0.76 0.62 0.54 0.56 0.52 0.49 0.52 0.53 0.48 0.47 0.49 0.48 0.43 0.41 0.43 0.45 0.46 0.46 0.43"}, "peaks_in_eV_(and_Mb)": {"r²SCAN, whole hole": "536.0 (1.45), 540.6 (0.59), 547.0 (0.48)", "r²SCAN, half a hole": "537.1 (1.43), 540.7 (0.84), 543.9 (0.68)", "LAK, whole hole": "535.8 (1.36), 542.3 (0.54)"}, "edge_eV": {"r²SCAN, whole hole": 533.61, "r²SCAN, half a hole": 534.2, "LAK, whole hole": 533.3}, "mean_energy_eV": {"r²SCAN, whole hole": 539.52, "r²SCAN, half a hole": 540.32, "LAK, whole hole": 539.41}}, "change_from_the_perfect_film_eV": {"edge": {"r²SCAN, whole hole": 1.82, "r²SCAN, half a hole": 2.45, "LAK, whole hole": 1.63}, "mean energy": {"r²SCAN, whole hole": 0.84, "r²SCAN, half a hole": 1.41, "LAK, whole hole": 0.81}}, "run_times": ["r²SCAN ground state, with core levels and field gradients, in VASP, 2 runs (156 to 157 atoms): 342 to 470 s each on 16 vCPUs (AMD EPYC).", "r²SCAN single point with a core hole, and its absorption at that density, in VASP, 2 runs (156 to 157 atoms): 1,518 to 1,791 s each on 16 vCPUs (AMD EPYC, Intel Xeon).", "r²SCAN single point with half a core hole, and its absorption at that density, in VASP, 2 runs (156 to 157 atoms): 1,429 to 2,085 s each on 16 vCPUs (AMD EPYC).", "LAK single point with a core hole, and its absorption at that density, in VASP, 2 runs (156 to 157 atoms): 1,548 to 1,795 s each on 16 vCPUs (AMD EPYC).", "LAK ground state, with core levels and field gradients, in VASP, 2 runs (156 to 157 atoms): 382 to 529 s each on 16 vCPUs (AMD EPYC, Intel Xeon)."]}